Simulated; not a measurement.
{"formula": "Y5Ag4Au", "space_group": "P4/mmm", "property": "optical response and colour of a metal", "method": {"name": "r²SCAN", "program": "dft", "known_error": "In our tests on 21 metals, its reflectance near 633 nm missed the measured one by 4 percentage points in the median, but by 19 to 28 in copper, TiN and AuAl₂, and in an earlier test by 38 in VN."}, "notes": ["The spectrum is that of independent particles, without local fields or spin–orbit coupling. The free electrons' damping isn't calculated, but taken as 0.1 eV. The transitions between bands are smeared by 0.1 eV, and their lifetimes, which would smooth peaks and dips, are left out.", "A reflectance is a flat surface's at normal incidence, and the colour is that of its mirror reflection in daylight. They and ε are means over polarisations. The film is free-standing and has that mean ε, and the sunlight is AM1.5G. The sphere is far smaller than the wavelength, and a value for a range is a mean over photon energy.", "r²SCAN puts the filled d bands of Ag too high, so any transitions from them begin too low, in a true metal by some tenths of an eV.", "The lowest plasmon is taken as the first energy at which ε₁ rises through zero with an ε₂ under 2, or under 5 if that zero is sharp. The strongest peak of energy loss can lie far higher. Over 8 eV ε₁ often grazes zero, so the plasmon can be many eV wide, and another zero could have counted. Its energy hasn't been tested against measurement."], "values": {"unscreened_plasma_energy_of_free_electrons_eV": 4.93, "least_unscreened_plasma_energy_over_polarisations_eV": 4.66, "polarisation_of_plasmon_and_onset": "none, as they are those of the mean ε", "lowest_plasmon_eV": 11.49, "interband_onset_eV": null, "reflectance_percent": {"450 nm": 32, "550 nm": 39, "633 nm": 52, "650 nm": 55}, "permittivity_at_633_nm": {"ε1": -3.8, "ε2": 6.0}, "interband_ε2": {"0.5 eV": 54, "0.75 eV": 53, "1 eV": 24, "1.25 eV": 9.8, "1.5 eV": 6.3, "2 eV": 5.7, "3 eV": 5.4, "5 eV": 5.1}, "plasmonic_quality_−ε1/ε2_at_633_nm": 0.64, "colour_CIELAB": {"L*": 70, "a*": 7, "b*": 10, "C*": 13}, "sunlight_absorbed_by_an_opaque_piece_percent": 38, "daylight_through_a_10_nm_film_percent": 55, "width_of_hyperbolic_range_eV": 0.0, "absorption_of_a_small_sphere_in_water_um2_per_um3": {"400 to 700 nm": 34, "700 to 1350 nm": 7.1}, "mean_interband_ε2_from_800_to_2500_nm": 28}, "structure": {"cell": {"a": 3.622, "c": 18.049}, "sites": [["Y", "1a", 0, 0, 0], ["Y", "2g", 0, 0, 0.2013], ["Y", "2g", 0, 0, 0.403], ["Ag", "2h", 0.5, 0.5, 0.1003], ["Ag", "2h", 0.5, 0.5, 0.3006], ["Au", "1d", 0.5, 0.5, 0.5]], "relaxed_in": "r²SCAN", "starting_structure": "a calculated one from the Open Quantum Materials Database"}, "ground_state": {"method": "r²SCAN", "program": "dft", "energy_above_hull_meV_per_atom": 4, "magnetic_order": "none"}, "notes_on_the_results": {"notes": ["The free electrons' plasma energy is 4.93 eV (5.1 across c and 4.7 along c). The mean ε₁ first rises through zero at 2.58 eV, but with an ε₂ of 6.4 that is too damped to count as a plasmon. The lowest zero that is sharp, or has little loss, is the plasmon at 11.49 eV.", "Up to 8 eV, the mean ε₂ of the transitions between bands has local peaks of 8.1 at 4.4 eV and 7.3 at 6.0 eV. It is already over 1 at 0.3 eV, the lowest energy that is looked at, so no onset is given. A clear window, in which it stays under 1 just above the plasmon, is looked for only where the plasmon lies under 5 eV.", "Between 0.5 and 5 eV, a small sphere of it in water absorbs with its most prominent peak at 4.95 eV, where its cross-section for each volume is 76 μm² per μm³ and ε is −0.73 + 5.4i for the polarisation that absorbs most. The sphere's plasmon needs ε₁ near −3.5 and a small ε₂.", "From 2.43 eV to 2.59 eV, ε₁ is negative for one polarisation and positive for another, and that is the widest of several such stretches. But to count as hyperbolic it has to be larger in size than ε₂ in both, and no such range is 0.05 eV wide. Within that stretch it comes nearest at 2.48 eV, where ε is −0.18 + 6.4i across c and 0.12 + 6.5i along c."]}, "run_times": {"this_property": ["r²SCAN single point with independent-particle optics (10 atoms, 288 k-points, 171 bands, k·p interpolation between the k-points): 2.0 min on 4 vCPUs (AMD EPYC)."]}}